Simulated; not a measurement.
{"formula": "Ag2Pd3Te8", "space_group": "C2/m", "property": "plasma frequency and Fermi velocity", "method": {"name": "r²SCAN+rVV10", "program": "The DFT code and BoltzTraP2 26.3.1", "known_error": "In our tests on 28 metals, its plasma frequencies missed the measured ones by 13% in the median and were mostly too high, most of all in the magnets Fe and FeSn, at 1.7 and 2.6 times the measured."}, "notes": ["BoltzTraP2 interpolated the bands from 1371 irreducible k-points. The sums over the Fermi surface are at 300 K, without spin–orbit coupling. The plasma frequency is Drude's, unscreened. All electrons are taken to have one mean free path λ, which isn't calculated. Correlations that make electrons heavier are left out."], "structure": {"cell": {"a": 11.136, "b": 8.065, "c": 7.589, "beta": 97.82}, "sites": [["Ag", "4i", 0.3086, 0, 0.9471], ["Pd", "2a", 0, 0, 0], ["Pd", "4h", 0, 0.2429, 0.5], ["Te", "4i", 0.134, 0, 0.366], ["Te", "4i", 0.37, 0, 0.5994], ["Te", "8j", 0.1178, 0.2311, 0.838]], "relaxed_in": "r²SCAN+rVV10", "starting_structure": "a calculated one from the Alexandria database"}, "values": {"plasma_frequency_eV": 2.77, "rms_fermi_velocity_1e5_m_per_s": 4.26, "resistivity_times_mean_free_path_1e-16_ohm_m2": 28.7, "lowest_plasma_frequency_eV": 2.29, "highest_plasma_frequency_eV": 3.04, "resistivity_times_mean_free_path_along_best_axis_1e-16_ohm_m2": 25.0, "resistivity_times_mean_free_path_along_worst_axis_1e-16_ohm_m2": 39.3}, "ground_state": {"method": "r²SCAN+rVV10", "program": "dft", "energy_above_hull_meV_per_atom": 70, "magnetic_order": "none"}, "notes_on_the_results": {"notes": ["The plasma frequency is 3.04 eV at 23° from the normal to the ab plane, 2.92 along b and 2.29 at 8° from [10−1], with a root mean square of 2.77. On their own k-mesh, these sums have 0.42 states per eV and atom at the Fermi level.", "The resistivity times λ is 25.0 × 10⁻¹⁶ Ω m² at 23° from the normal to the ab plane, 25.6 along b and 39.3 at 9° from [10−1], with a harmonic mean of 28.7."]}, "run_times": {"this_property": ["r²SCAN+rVV10 single point with band energies, 8 runs (13 atoms, 144 k-points): from 23 s (bands at 72 k-points) to 86 s (bands at 320 k-points) on 16 vCPUs, summing to 6.0 min.", "BoltzTraP2, band interpolation and Boltzmann transport, 4 runs (13 atoms, 6 bands): from 2 s (72 irreducible k-points) to 10 s (1,371 irreducible k-points) on 4 vCPUs (AMD EPYC), summing to 18 s.", "Together these used 96 vCPU-minutes."]}}